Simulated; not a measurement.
{"formula": "MgTiN2", "space_group": "R-3m", "property": "surface energy and band edges", "of": {"face": "(1 0 -1 4)", "termination": "MgTiN2, with MgTiN2 at 2.14 Å beneath it as cut"}, "method": {"name": "r²SCAN on a slab, with HSE06 for the band edges that are marked so", "program": "dft", "known_error": "In our tests on ten faces, ionisation energies were on average 0.4 eV off in HSE06 and 0.8 in r²SCAN, and up to 1.1 and 1.7 too low (MgO), and seven faces' affinities 0.3 and 0.4 eV off on average, and up to 0.9 and 1.2; the surface energy is untested."}, "notes": ["The cut breaks 10.9 Mg–N (2.20 Å) and 10.9 Ti–N (2.08 Å) bonds per nm², for the two new faces together.", "The slab is bare and stoichiometric. A learned potential (PET-OMat) chose its cut and starting positions, from which r²SCAN relaxed it, with its middle held. A reconstruction may have been missed."], "caution": "The crystal's structure or ground state is in some doubt; see the notes after the results.", "values": {"surface_energy_J_per_m2": 1.2, "ionisation_energy_eV": 4.19, "electron_affinity_eV": 3.55, "ionisation_energy_hse06_eV": 4.56, "electron_affinity_hse06_eV": 3.27, "gap_at_face_eV": 0.64, "tensile_surface_stress_averaged_over_directions_N_per_m": 3.1, "outer_atoms_move_out_from_slab_middle_A": {"N": -0.01, "Mg": 0.04, "Ti": -0.13}}, "structure": {"cell": {"a": 3.01, "c": 14.938}, "sites": [["Mg", "3a", 0, 0, 0], ["Ti", "3b", 0, 0, 0.5], ["N", "6c", 0, 0, 0.2431]], "relaxed_in": "r²SCAN", "starting_structure": "a calculated one from the Materials Project", "slab": {"atoms": 40, "thickness_A": 21.4, "surface_cell": {"a": 3.01, "b": 6.07, "gamma": 90.0}}}, "ground_state": {"method": "r²SCAN", "program": "dft", "energy_above_hull_meV_per_atom": 0, "magnetic_order": "none"}, "notes_on_the_results": {"notes": ["The remaining notes are on the crystal's structure and ground state.", "Learned potentials relaxed some other structures of this formula and put them higher, and DFT didn't calculate them, so one may still be lower.", "At its size, the gap in r²SCAN is typically 20 to 40% too narrow, by our tests, and can be under half the real one."]}, "run_times": {"this_property": ["The learned potential PET-OMat, first guess at the structure, which DFT may not use (4 atoms): 7 s on 4 vCPUs (AMD EPYC).", "The learned potential PET-OMat, screening and relaxations of candidate slabs, 3 runs (at most 128 atoms): from 43 s (1 face) to 1.9 min (12 faces) on 16 vCPUs (AMD EPYC), summing to 3.4 min.", "r²SCAN relaxation in a fixed cell, 6 runs (cell with vacuum): from 13 s (28 atoms, 32 k-points, 4 steps) to 29 s (48 atoms, 20 k-points, 7 steps) on 16 vCPUs (AMD EPYC), summing to 2.2 min.", "r²SCAN single point, 7 runs (cell with vacuum): from 8 s (32 atoms, 12 k-points) to 25 s (48 atoms, 30 k-points) on 16 vCPUs (AMD EPYC), summing to 1.8 min.", "r²SCAN single point, 5 runs: from 10 s (4 atoms, 800 k-points) to 25 s (32 atoms, 12 k-points, cell with vacuum) on 4 vCPUs (AMD EPYC), summing to 75 s.", "r²SCAN single point with band energies, 3 runs (cell with vacuum): from 26 s (40 atoms, 50 k-points, bands at 28 k-points) to 34 s (48 atoms, 30 k-points, bands at 23 k-points) on 16 vCPUs (AMD EPYC), summing to 93 s.", "r²SCAN single point with band energies, 2 runs (4 atoms, bands at 1 k-point): 5 s (392 k-points) and 5 s (500 k-points) on 4 vCPUs (AMD EPYC).", "HSE06 single point (4 atoms, 392 k-points): 4 s on 16 vCPUs (AMD EPYC).", "HSE06 single point, 3 runs (cell with vacuum): from 2.1 min (28 atoms, 18 k-points) to 4.8 min (32 atoms, 12 k-points) on 16 vCPUs (AMD EPYC), summing to 11 min.", "Together these used 5.5 vCPU-hours.", "These runs were for 3 cuts of its faces together."]}}